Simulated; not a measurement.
{"formula": "CuMo3O10·H2O", "space_group": "Pnma", "property": "magnetic ground state among collinear orders", "method": {"name": "r²SCAN", "program": "dft", "known_error": "On insulators without a U in our tests, it told rightly whether a magnet has a net moment or is an antiferromagnet in 124 of 135, missed measured ordered moments by 0.4 μB on average, and gave an order to 9 of 22 that really have none. Its competing phases and elements may have used any of our builds. Put on one zero, their energies agreed within 0.13 meV per atom in nine of ten, but about one magnetic run in fifty ended in another state."}, "notes": ["The moments are spins alone, and a site's is that within a sphere whose radius is about 0.4 of its atom's shortest bond.", "A label such as O1 counts that element's sites, in the structure's order."], "caution": "Some of these results are doubtful; see the notes after them.", "values": {"magnetic_order": "antiferromagnetic", "kind_of_order_is_decided_in_this_method": true, "net_moment_μB_per_formula_unit": 0.0, "site_moments_μB": {"Cu": [0.72, -0.72], "O1": [0.03, -0.03], "O2": [0.06, -0.06], "O4": [0.03, -0.03], "O8": [0.03, -0.03]}, "list_of_orders": [{"order": "spins opposed in all of the Cu–Cu pairs at 4.36 Å and half at 6.12 Å", "energy_meV_per_magnetic_atom": -0.7}, {"order": "spins opposed in none of the Cu–Cu pairs at 4.36 Å and half at 6.12 Å", "energy_meV_per_magnetic_atom": -0.6}, {"order": "the ground state's order (spins opposed in none of the Cu–Cu pairs at 4.36 Å and all at 6.12 Å)", "energy_meV_per_magnetic_atom": -0.6}, {"order": "spins opposed in half of the Cu–Cu pairs at 4.36 Å and half at 6.12 Å", "energy_meV_per_magnetic_atom": -0.5}, {"order": "parallel spins", "energy_meV_per_magnetic_atom": 0}]}, "structure": {"cell": {"a": 9.06, "b": 7.676, "c": 11.988}, "sites": [["Cu", "4c", 0.0481, 0.25, 0.0784], ["Mo", "4c", 0.1425, 0.25, 0.375], ["Mo", "8d", 0.1409, 0.0031, 0.6019], ["O", "4c", 0.0224, 0.25, 0.9161], ["O", "4c", 0.1023, 0.25, 0.2328], ["O", "4c", 0.13, 0.25, 0.5606], ["O", "4c", 0.3332, 0.25, 0.3898], ["O", "4c", 0.4023, 0.25, 0.098], ["O", "8d", 0.0908, 0.0178, 0.4153], ["O", "8d", 0.1413, 0.0398, 0.7413], ["O", "8d", 0.1763, 0.0397, 0.0656], ["H", "8d", 0.0648, 0.15, 0.8774]], "relaxed_in": "r²SCAN", "starting_structure": "a calculated one from the Materials Cloud three-dimensional crystals database, as copied in the data set Massive Atomic Diversity"}, "ground_state": {"method": "r²SCAN", "program": "dft", "energy_above_hull_meV_per_atom": 35}, "notes_on_the_results": {"notes": ["By their coarse meshes of k-points, the list's energies can be several meV off.", "The lowest orders that were compared lie within 1 meV per magnetic atom of each other, so in this method the crystal would order only below about 10 K, if at all, unless other pairs of spins couple more strongly.", "Spins are parallel out to 4.36 Å, and opposed in all of the Cu–Cu pairs at 6.12 Å and in none at 7.68 Å. The spins form (001) layers 1.9 to 4.1 Å apart, two up and two down.", "This is the lowest state found from ten collinear starts. The list's distances and energies, per Cu, are from rougher runs with fewer k-points, on the structure relaxed from parallel spins. With the full k-points, and relaxed only where that promised a gain, this state lies 0.6 meV per Cu below parallel spins. Relaxing this order promised next to no gain, so its structure is the one to which the parallel start relaxed. The order that is lowest in the list has no final run to set against this one, so the pattern of the opposed spins is in doubt. The list leaves out further states, from −0.4 up.", "Without a U, the gap in r²SCAN of a compound with moments on an open d shell can be several times too narrow."]}}